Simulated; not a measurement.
{"formula": "Sc2IrCuIn4", "space_group": "Amm2", "property": "optical response and colour of a metal", "method": {"name": "r²SCAN", "program": "dft", "known_error": "In our tests on 21 metals, its reflectance near 633 nm missed the measured one by 4 percentage points in the median, but by 19 to 28 in copper, TiN and AuAl₂, and in an earlier test by 38 in VN."}, "notes": ["The spectrum is that of independent particles, without local fields or spin–orbit coupling. The free electrons' damping isn't calculated, but taken as 0.1 eV. The transitions between bands are smeared by 0.1 eV, and their lifetimes, which would smooth peaks and dips, are left out.", "A reflectance is a flat surface's at normal incidence, and the colour is that of its mirror reflection in daylight. They and ε are means over polarisations. The film is free-standing and has that mean ε, and the sunlight is AM1.5G. The sphere is far smaller than the wavelength, and a value for a range is a mean over photon energy. The dip is the lowest clear local minimum from 390 to 750 nm, and its place is only rough.", "The lowest plasmon is taken as the first energy at which ε₁ rises through zero with an ε₂ under 2, or under 5 if that zero is sharp. The strongest peak of energy loss can lie far higher. Over 8 eV ε₁ often grazes zero, so the plasmon can be many eV wide, and another zero could have counted. Its energy hasn't been tested against measurement."], "values": {"unscreened_plasma_energy_of_free_electrons_eV": 3.54, "least_unscreened_plasma_energy_over_polarisations_eV": 2.78, "polarisation_of_plasmon_and_onset": "along b", "lowest_plasmon_eV": 12.95, "interband_onset_eV": null, "reflectance_percent": {"450 nm": 49, "550 nm": 48, "633 nm": 53, "650 nm": 54}, "permittivity_at_633_nm": {"ε1": -0.79, "ε2": 18}, "dip_in_reflectance": {"wavelength_nm": 480, "reflectance_percent": 48}, "interband_ε2": {"0.5 eV": 51, "0.75 eV": 45, "1 eV": 33, "1.25 eV": 26, "1.5 eV": 25, "2 eV": 17, "3 eV": 17, "5 eV": 9.1}, "plasmonic_quality_−ε1/ε2_at_633_nm": 0.04, "colour_CIELAB": {"L*": 75, "a*": 2, "b*": 0, "C*": 2}, "sunlight_absorbed_by_an_opaque_piece_percent": 44, "daylight_through_a_10_nm_film_percent": 26, "width_of_hyperbolic_range_eV": 0.0, "absorption_of_a_small_sphere_in_water_um2_per_um3": {"400 to 700 nm": 14, "700 to 1350 nm": 5.4}, "mean_interband_ε2_from_800_to_2500_nm": 35}, "structure": {"cell": {"a": 7.471, "b": 4.215, "c": 10.148}, "sites": [["Sc", "2a", 0, 0, 0], ["Sc", "2b", 0.5, 0, 0.1475], ["Ir", "2a", 0, 0, 0.2947], ["Cu", "2b", 0.5, 0, 0.8615], ["In", "4c", 0.2054, 0, 0.7133], ["In", "4c", 0.3043, 0, 0.439]], "relaxed_in": "r²SCAN", "starting_structure": "a calculated one from the Open Quantum Materials Database"}, "ground_state": {"method": "r²SCAN", "program": "dft", "energy_above_hull_meV_per_atom": 51, "magnetic_order": "none"}, "notes_on_the_results": {"notes": ["The free electrons' plasma energy is 3.54 eV (2.8 along a, 4.4 along b and 3.3 along c). The plasmon is given for light polarised along b, where the crystal conducts best. That polarisation's ε₁ first rises through zero at 1.43 eV, but with an ε₂ of 20 that is too damped to count as a plasmon. The lowest zero that is sharp, or has little loss, is the plasmon at 12.95 eV.", "For light polarised along b, the ε₂ of the transitions between bands is already over 1 at 0.3 eV, the lowest energy that is looked at, so no onset is given. A clear window, in which it stays under 1 just above the plasmon, is looked for only where the plasmon lies under 5 eV.", "At 633 nm, by axis, ε is 0.75 + 22i along a, 0.49 + 15i along b and −3.6 + 18i along c. Depending on the polarisation, it reflects 55% along a, 49% along b and 56% along c, a contrast of 7 points.", "The absorption of a small sphere of it in water has no strong, clear peak between 0.5 and 5 eV, but rises to 60 μm² per μm³ by 5 eV. The sphere's plasmon needs ε₁ near −3.5 and a small ε₂.", "From 2.79 eV to 3.92 eV, ε₁ is negative for one polarisation and positive for another, and that is the widest of several such stretches. But to count as hyperbolic it has to be larger in size than ε₂ in both, and no such range is 0.05 eV wide. Within that stretch it comes nearest at 3.12 eV, where ε is −6.9 + 19i along a, 3.7 + 14i along b and 1.8 + 16i along c."]}, "run_times": {"this_property": ["r²SCAN single point with independent-particle optics (8 atoms, 400 k-points, 200-point k-mesh for the optics, 118 bands, k·p interpolation between the k-points): 4.3 min on 4 vCPUs (Intel Xeon)."]}}